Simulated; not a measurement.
{"formula": "Cu6Zn5Si", "space_group": "Cmmm", "property": "Bader charges", "method": {"name": "r²SCAN, with Bader's analysis of the density", "program": "our DFT code", "known_error": "In our tests on over 100 crystals, our DFT code's and VASP's mean charges of an element differed by 0.01 e in the median, and by about 0.3 e at most, in perchlorates, where our DFT code's match a calculation with all the electrons."}, "notes": ["Sites are numbered by element in the order of the structure's list, and are given only where an element's atoms differ by 0.05 e or more.", "A Bader charge is not an oxidation state: in a salt it's usually smaller, and in an alloy it also counts how the atoms share the space.", "Our own script averages the atoms' charges, and gives any maximum of the density on a bond between two like atoms of a non-metal or metalloid to those atoms.", "Electrons between the atoms, as in an electride, count as an atom's unless the density has a maximum there."], "structure": {"cell": {"a": 4.048, "b": 12.201, "c": 6.009}, "sites": [["Cu", "4k", 0, 0, 0.2621], ["Cu", "8n", 0, 0.3386, 0.2521], ["Zn", "2b", 0.5, 0, 0], ["Zn", "4i", 0, 0.168, 0], ["Zn", "4j", 0, 0.1721, 0.5], ["Si", "2c", 0.5, 0, 0.5]], "relaxed_in": "r²SCAN", "starting_structure": "a calculated one from the Alexandria database"}, "values": {"mean_charges_e": {"Cu": -0.16, "Zn": 0.2, "Si": -0.04}, "charges_of_unlike_sites_e": {"Zn1": 0.23, "Zn2": 0.17, "Zn3": 0.23}, "mean_basin_volumes_Å3": {"Cu": 12.4, "Zn": 12.1, "Si": 13.9}}, "ground_state": {"method": "r²SCAN", "program": "our DFT code", "energy_above_hull_meV_per_atom": 35, "magnetic_order": "none"}, "run_times": {"this_property": ["Our DFT code, r²SCAN single point with Bader charges (12 atoms, 576 k-points): 1.9 min on 4 vCPUs (Intel Xeon)."]}}